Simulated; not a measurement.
{"formula": "YCo2RuC", "space_group": "P4/mmm", "property": "orbital make-up of the electronic states", "method": {"name": "r²SCAN, with Löwdin's projections of the states", "program": "our DFT code", "known_error": "In our tests on 61 crystals, our DFT code and VASP agreed within 0.05 eV on a centre and 1 point on a share nine times in ten, but another choice of orbitals often changes a share by 10 to 60% of itself, and typically moves a centre by 0.1 eV, or by 0.3 for an early metal's d and 0.7 for a metal's p."}, "notes": ["Our DFT code projects the states on free atoms' orbitals, made orthogonal by Löwdin's method, and our own script averages over energy, so counts and shares are approximate.", "A shell's centre is the mean energy of the middle 80% of its filled states, over all its element's atoms, and its marks are the means around their 10% and 90% points. Its count includes its share of the bonds, so a formally empty shell has one too.", "Energies are from the Fermi level, and states are counted down to −12 eV, or −17 for Y 4d and C 2p. A shell may have gaps between its marks, so its centre is a mean and needn't be a level. Weight in a distant band can pull a mark far out, and the centre too.", "Densities of states are of both spins, and are converged to about 5%, except beside narrow peaks and in dips. Those at the Fermi level are averaged over about 0.1 eV, so beside a steep edge they take in its tail.", "The rest of the states lies in shells that aren't named, such as most elements' outer s, or in no orbital, as between the atoms. Most metals' empty p shells aren't projected on, so their neighbours' counts and shares take in part of that weight.", "The d shell of Y is wide enough to take in part of the neighbours' states, so its weight in the filled states and at the Fermi level can be too high.", "The remaining notes are on the crystal's structure and ground state.", "r²SCAN puts the magnetic metals Cr, Fe and Co too low in energy beside many of their compounds, so one that has been made can seem unstable, most of all where that element is among its competing phases.", "r²SCAN can give a metal moments that are too large, or that the real one lacks, and can choose the wrong order."], "values": {"filled_shells": {"Y 4d": {"electrons_per_atom": 2.2, "centre_eV": -2.88, "lower_mark_eV": -5.6, "upper_mark_eV": -1.2}, "Co 3d": {"electrons_per_atom": 7.8, "centre_eV": -2.27, "lower_mark_eV": -4.2, "upper_mark_eV": -0.9}, "Ru 4d": {"electrons_per_atom": 7.2, "centre_eV": -2.76, "lower_mark_eV": -5.6, "upper_mark_eV": -1.1}, "C 2p": {"electrons_per_atom": 3.4, "centre_eV": -5.51, "lower_mark_eV": -7.0, "upper_mark_eV": -2.6}}, "states_at_the_fermi_level_per_eV_per_atom": 0.44, "mean_states_per_eV_per_atom_in_ranges_from_the_fermi_level": {"−1.5 to 0 eV": 0.92, "−0.3 to 0 eV": 0.36, "0 to 0.3 eV": 0.45, "0 to 1.5 eV": 0.62}, "shares_at_the_fermi_level_percent": {"Co 3d": 61, "Ru 4d": 24, "C 2p": 4, "Y 4d": 3, "the rest": 7}, "states_at_the_fermi_level_per_eV_per_atom_of_its_element": {"Y 4d": 0.072, "Co 3d": 0.67, "Ru 4d": 0.53, "C 2p": 0.096}}, "structure": {"cell": {"a": 3.961, "c": 4.095}, "sites": [["Y", "1a", 0, 0, 0], ["Co", "2e", 0, 0.5, 0.5], ["Ru", "1c", 0.5, 0.5, 0], ["C", "1d", 0.5, 0.5, 0.5]], "relaxed_in": "r²SCAN", "starting_structure": "a calculated one from the Alexandria database"}, "ground_state": {"method": "r²SCAN", "program": "our DFT code", "energy_above_hull_meV_per_atom": 146, "magnetic_order": "antiferromagnetic"}, "notes_on_the_results": {"notes": ["Within 1.5 eV of the Fermi level the density of states, per eV and atom and averaged over about 0.1 eV, is highest (1.93) at −1.10 eV. It stays above half of that from −1.63 to −0.83 eV, which reaches beyond those 1.5 eV. Within 1.5 eV of the Fermi level it is lowest (0.26) at −0.40 eV."]}, "run_times": {"this_property": ["Our DFT code, r²SCAN single point with density of states (10 atoms, 405 k-points, 2,312-point k-mesh for the density of states, spin-polarised): 26 s on 16 vCPUs (Intel Xeon)."]}}